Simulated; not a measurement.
{"formula": "InAsSe3", "space_group": "C2/m", "property": "point defect", "of": {"defect": "interstitial H"}, "method": {"name": "HSE06 supercell at one k-point, with the atoms held where r²SCAN+rVV10 left them after a search in PBEsol, and corrected for its size", "program": "VASP 6.6.1, with our DFT code for the band gap and the permittivities, and pydefect 0.10.1 for the correction", "known_error": "Hydrogen's levels were 0.09 eV from measured ones on average in eight semiconductors."}, "notes": ["Charges from +1 to −1 were calculated, in a supercell of 50 atoms whose images lie 10.6 Å apart. There, at one mean-value k-point, away from Γ, VASP relaxed eleven defect structures with PBEsol, and then, with r²SCAN+rVV10, the best at each charge that the defect held. A relaxation stops, often at its first step in the second functional, once it is predicted to gain under 4 meV more in the first or 8 meV in the second, and that gain is counted. One that runs out of steps may have up to 50 meV left. The size correction (after Kumagai and Oba) uses a static permittivity of 5.8 to 12.4 by axis, from our DFT code's perturbation theory with r²SCAN. That functional gives this crystal a direct gap of only 0.45 eV, so the permittivity is a rough one, from a coarse k-mesh that avoids the points of high symmetry.", "Only its likeliest places were calculated, so a lower one may have been missed. Only the nearest neighbours are listed, so longer bonds may be left out."], "caution": "The crystal's structure or ground state is in some doubt; see the notes after the results.", "structure": {"cell": {"a": 16.908, "b": 3.679, "c": 10.614, "beta": 117.26}, "sites": [["In", "4i", 0.1568, 0, 0.3894], ["As", "4i", 0.441, 0, 0.2337], ["Se", "4i", 0.1451, 0, 0.9233], ["Se", "4i", 0.3182, 0, 0.4097], ["Se", "4i", 0.4313, 0, 0.8148]], "relaxed_in": "r²SCAN+rVV10", "starting_structure": "a calculated one from the Alexandria database"}, "values": {"host_band_gap_eV": 0.88, "stable_charges": [1, -1], "further_charges_may_be_stable": true, "transition_levels": [{"charges": "+1/-1", "above_valence_band_eV": 0.73, "below_conduction_band_eV": 0.14}]}, "ground_state": {"method": "r²SCAN+rVV10", "program": "our DFT code", "energy_above_hull_meV_per_atom": 102, "magnetic_order": "none"}, "notes_on_the_results": {"notes": ["VASP then ran HSE06 on two of the defect's structures and on the perfect cell, with the atoms held. Those are the states that were stable in r²SCAN or might become so, and the hybrid hasn't tested any other charge. The valence-band top is the perfect cell's highest level, moved by r²SCAN's step from its k-point to the true top, and the gap of 0.9 eV is HSE06's by our DFT code.", "As the Fermi level rises through the gap, the defect's charge goes from +1 to −1. (+1/−1) lies 0.73 eV above the valence-band top and 0.14 eV below the conduction-band bottom. It takes more than one electron at once, but there the charge 0 lies 0.10 eV higher by a hydrogen-like estimate, so near that a negative U isn't shown.", "Counting from the valence-band top, the study from r²SCAN+rVV10's energies, in the same gap, has (+1/−1) at 0.60 eV.", "At a charge of +1, it has 1 Se at 1.50 Å. At a charge of −1, it has 1 As at 1.56 Å.", "The remaining notes are on the crystal's structure and ground state.", "In r²SCAN+rVV10, a gap as narrow as this crystal's is often half the real one, or less."]}, "run_times": {"this_property": ["Our DFT code, r²SCAN single point, 2 runs (10 atoms): 11 s (36 k-points) and 21 s (144 k-points) on 4 vCPUs (AMD EPYC).", "Our DFT code, r²SCAN single point with band energies, 2 runs (10 atoms, 81 k-points): 9 s (bands at 52 k-points) and 15 s (bands at 132 k-points) on 16 vCPUs (AMD EPYC).", "Our DFT code, r²SCAN single point with band energies, 3 runs (10 atoms, 81 k-points, bands at 10 k-points): 13 to 17 s each on 4 vCPUs (AMD EPYC), summing to 44 s.", "Our DFT code, HSE06 single point with band energies (10 atoms, 81 k-points, bands at 8 k-points): 4.2 min on 16 vCPUs (AMD EPYC).", "Our DFT code, r²SCAN single point with band energies (10 atoms, 81 k-points, bands at 4 k-points): 19 s on 4 vCPUs (Intel Xeon).", "Our DFT code, r²SCAN DFPT permittivity and Born charges with their ground state (10 atoms, 36 k-points): 2.7 min on 16 vCPUs (AMD EPYC).", "Our DFT code, r²SCAN DFPT Γ-point phonons with their ground state (10 atoms, 36 k-points): 16 min on 16 vCPUs (Intel Xeon).", "pydefect, finite-size charge corrections, 13 runs: 2 to 3 s each on 4 vCPUs (AMD EPYC), summing to 37 s.", "Its runs, timed or not, include those on the perfect crystal, and the semilocal search for the defect's structures."]}}